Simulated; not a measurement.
{"material": "amorphous Hf₆₃Zr₂₇Y₁₀ oxide", "nominal_atomic_percent": {"Hf": 21.36, "O": 66.1, "Y": 3.39, "Zr": 9.15}, "how_its_cells_were_made": "The learned potential PET-MAD-S 1.6 cooled 6 melts of about 101 atoms (starting temperature 4300 to 4500 K) at 95 to 99 K/ps, with its pressure corrected to DFT's, to 45% of their starting temperature, and then to 300 K in a few ps. VASP, in r²SCAN+rVV10 without spin, then relaxed each glass's atoms and volume at 0 K. Springs kept the hot anions from pairing. So fast a quench leaves more disorder than a real glass has, and the composition may really crystallise or unmix.", "cell": "Number 3 of 6. One cell's values scatter about the glass's.", "atoms_in_the_cell": {"Hf": 21, "O": 66, "Y": 4, "Zr": 9}, "structure": {"method": "A learned potential's quench, last relaxed in r²SCAN+rVV10 by our DFT code.", "cubic_cell_side_angstrom": 10.831, "positions_angstrom": {"Hf": [[7.05, 2.23, 8.19], [1.61, 3.11, 9.66], [1.86, 1.47, 4.5], [4.39, 5.14, 8.01], [2.83, 0.01, 10.61], [5.79, 7.93, 3.69], [6.36, 9.81, 9.93], [2.43, 4.96, 1.96], [6.54, 4.88, 2.57], [1.78, 10.35, 7.15], [7.95, 1.83, 3.6], [8.65, 9.66, 1.41], [9.79, 1.8, 6.72], [9.07, 7.31, 3.63], [9.47, 7.48, 6.76], [7.89, 2.28, 0.35], [9.78, 4.59, 8.96], [7.18, 10.47, 6.18], [10.11, 10.23, 9.39], [5.35, 0.43, 2.44], [2.87, 9.6, 3.46]], "O": [[8.65, 9.19, 6.54], [6.27, 6.74, 2.07], [10.49, 8.24, 8.46], [4.3, 9.5, 10.14], [6.01, 6.18, 7.62], [6.07, 8.94, 5.44], [4.84, 5.44, 10.06], [8.73, 0.98, 5.27], [3.32, 1.68, 9.33], [10.67, 9.81, 0.49], [5.9, 1.32, 6.81], [10.53, 7.72, 4.98], [5.73, 5.95, 4.45], [0.15, 3.16, 7.93], [10.75, 0.27, 7.58], [1.3, 1.43, 10.79], [9.18, 5.68, 10.61], [3.63, 0.71, 3.68], [1.47, 8.15, 3.28], [2.02, 8.3, 6.87], [9.8, 8.01, 1.89], [2.82, 3.19, 5.03], [0.84, 3.55, 2.16], [4.14, 1.12, 0.96], [0.91, 5.3, 9.15], [8.37, 3.3, 7.0], [0.76, 6.08, 1.53], [10.61, 3.48, 10.61], [6.27, 9.68, 7.94], [8.1, 3.47, 9.53], [7.71, 8.7, 3.23], [5.07, 3.96, 6.3], [6.14, 7.81, 10.27], [8.66, 5.95, 7.95], [3.55, 7.04, 8.58], [4.77, 9.3, 2.68], [8.69, 5.53, 2.76], [6.51, 1.3, 9.99], [0.51, 5.92, 6.57], [1.72, 10.32, 5.07], [2.77, 3.95, 0.18], [3.11, 5.72, 6.3], [3.76, 10.56, 7.34], [2.76, 3.71, 7.94], [6.74, 4.19, 0.68], [8.38, 9.39, 10.14], [4.43, 4.28, 2.63], [6.71, 10.26, 1.14], [7.24, 3.66, 4.14], [2.21, 5.5, 3.96], [8.19, 6.69, 5.34], [3.66, 8.09, 4.72], [0.97, 0.82, 2.89], [2.11, 1.52, 6.66], [9.09, 0.5, 2.39], [6.52, 0.53, 4.13], [6.57, 2.01, 1.96], [3.37, 6.69, 1.49], [9.08, 2.94, 1.94], [0.22, 2.7, 5.3], [8.33, 0.73, 7.91], [9.38, 1.05, 10.61], [1.93, 7.7, 10.42], [2.4, 9.72, 1.44], [1.53, 10.06, 9.19], [5.29, 3.28, 8.68]], "Y": [[4.78, 3.05, 0.06], [7.16, 4.97, 6.08], [4.6, 8.5, 7.03], [7.06, 5.93, 9.85]], "Zr": [[1.4, 4.05, 6.41], [1.74, 7.15, 5.11], [10.79, 1.67, 1.46], [0.96, 8.19, 1.3], [4.12, 7.35, 10.62], [10.07, 4.8, 1.4], [4.08, 4.75, 4.71], [4.0, 1.87, 7.4], [1.42, 7.17, 8.59]]}}, "density": {"method": "The volume that VASP's r²SCAN+rVV10 gave after the learned potential's quench.", "known_error": "It was 4% from the measured density (root mean square) in 45 oxide glasses and dense films.", "g_per_cm3": 7.82}, "thermal_conductivity": {"method": "Calculated by the harmonic theory of Allen and Feldman, in r²SCAN+rVV10 without spin, by our plane-wave PAW DFT code. That relaxed the cell's atoms again at its volume, to 0.003 eV/Å, and found its force constants by perturbation theory, at 500 eV and Γ. They were interpolated to 4×4×4 wavevectors, with the long-ranged forces of the Born charges. A mode's diffusivity sums its couplings to the others by the heat flux, and we gave that sum's delta function a Gaussian's standard deviation of 1.1 meV, which is four spacings of the lower half of the modes. The modes have Bose–Einstein statistics, and the structure is frozen at every temperature. Anharmonicity, the long free paths of sound waves, any electrons' heat and a film's interfaces are left out.", "known_error": "It usually reads low, and it failed its check on films. For about 55 bulk oxide glasses at room temperature, it gave a median 0.8 of the measured value, and 0.65 to 1.1 for eight in ten. About a quarter of those were measured as diffusivities, which we multiplied by our own heat capacities. For 19 oxide and nitride films the median was 0.8 too, but that range was 0.5 to 1.6, and it predicted the changes between one laboratory's films no better than assuming none. In–Zn and In–Ga–Zn oxides read 0.45 to 0.75, and no oxide of Hf or Zr could be checked. Other temperatures are nearly unchecked, and the cold values can be much lower still, as Si₃N₄'s was at 100 K.", "at_300_k_w_per_m_k": 0.862, "along_x_y_and_z_at_300_k_w_per_m_k": [0.909, 0.82, 0.857], "by_temperature_w_per_m_k": {"100 K": 0.427, "150 K": 0.592, "200 K": 0.714, "250 K": 0.801, "300 K": 0.862, "400 K": 0.938, "500 K": 0.979, "600 K": 1.0}}, "dielectric_response": {"method": "Perturbation theory in r²SCAN+rVV10 by our DFT code, on a shifted 2×2×2 mesh, with the ions' part from the harmonic modes at Γ. One soft mode can dominate that part in a cell.", "known_error": "These weren't themselves checked against measurements. In 356 oxide cells both constants were a median 2% above those of a method in VASP, whose static constant erred by about 25% against measured oxides. That one was 1.6 to 1.8 times too high for five of nine films with much La or Zr, and only 0.4 to 0.6 of the four highest measured constants, those of Nb₂O₅, SrTa₂O₆, LaLuO₃ and a bismuth borate.", "electronic_dielectric_constant": 4.36, "static_dielectric_constant": 21.4, "mean_born_charges_e": {"Hf": 5.06, "O": -2.53, "Y": 3.96, "Zr": 5.0}}, "run_times": ["r²SCAN+rVV10 relaxation, perturbation theory with a field and Allen–Feldman sums in our DFT code (100 atoms): 843 s on 16 vCPUs (AMD EPYC)."]}